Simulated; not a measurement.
{"formula": "Ag3RhF8", "space_group": "C222", "property": "relaxed structure and formation energy", "method": {"name": "r²SCAN", "program": "dft", "known_error": "On oxides and halides in our tests, it missed measured formation enthalpies by 0.07 eV per atom and volumes by 1% on average. Its competing phases and elements may have used any of our builds. Put on one zero, their energies agreed within 0.13 meV per atom in nine of ten, but about one magnetic run in fifty ended in another state."}, "notes": ["The hull is built from a list of measured and predicted phases of these elements, in the same method. Most of those were relaxed by a learned potential and then loosely by DFT, which in a few left the potential's cell as it was.", "In our tests the cohesive energies of 22 transition metals missed by 0.4 eV per atom on average, and a compound carries its elements' errors in proportion.", "A label such as Ag1 counts that element's sites, in the structure's order.", "The formation energy is relative to fcc Ag, fcc Rh and F₂ molecules.", "Our list of phases has no other structure of this formula, so none was compared.", "Without a U, r²SCAN can turn an insulating oxide or halide with moments into a metal.", "r²SCAN can give a metal moments that are too large, or that the real one lacks, and can choose the wrong order."], "caution": "Some of these results are doubtful; see the notes after them.", "structure": {"cell": {"a": 5.537, "b": 10.596, "c": 6.777}, "sites": [["Ag", "2a", 0, 0, 0], ["Ag", "4k", 0.25, 0.25, 0.7527], ["Rh", "2d", 0, 0, 0.5], ["F", "4g", 0, 0.1983, 0], ["F", "4h", 0, 0.1849, 0.5], ["F", "8l", 0.2356, 0.0053, 0.7112]], "relaxed_in": "r²SCAN", "before_relaxation": {"source": "a calculated one from the Alexandria database", "space_group": "C222", "cell": {"a": 5.579, "b": 11.059, "c": 6.907}, "sites": [["Ag", "2a", 0, 0, 0], ["Ag", "4k", 0.25, 0.25, 0.7534], ["Rh", "2d", 0, 0, 0.5], ["F", "4g", 0, 0.1924, 0], ["F", "4h", 0, 0.1803, 0.5], ["F", "8l", 0.2363, 0.0062, 0.709]]}}, "values": {"formation_energy_eV_per_atom": -1.447, "energy_above_hull_meV_per_atom": 42, "cohesive_energy_eV_per_atom": 3.2, "band_gap_eV": 0.0, "states_at_fermi_level_per_eV_per_atom": 0.25, "unenhanced_sommerfeld_coefficient_mJ_per_K2_per_mol_of_atoms": 0.59, "density_g_per_cm3": 4.83, "volume_Å3_per_atom": 16.57, "magnetic_order": "antiferromagnetic", "kind_of_order_is_decided_in_this_method": false, "net_moment_μB_per_formula_unit": 0.0, "dimensions_of_bonding": 3, "is_polar": false, "nearest_neighbours_Å": {"Rh–F": 1.94, "Ag–F": 2.1}, "neighbours": {"Ag1": "6 F (2 at 2.10 and 4 at 2.35 Å) [AgF₆ octahedron, uneven bonds, angles 67 to 113°]", "Ag2": "6 F (2 at 2.24, 2 at 2.31 and 2 at 2.61 Å)", "Rh": "6 F (4 at 1.94 and 2 at 1.96 Å) [RhF₆ octahedron, angles 85 to 95°]", "F1": "3 Ag (1 at 2.10 and 2 at 2.24 Å)", "F2": "1 Rh at 1.96 Å and 2 Ag at 2.31 Å", "F3": "1 Rh at 1.94 Å and 2 Ag at 2.35 and 2.61 Å"}, "shortest_distances_of_other_pairs_Å": {"Ag–Rh": 3.39, "Ag–Ag": 3.43}, "lowest_mixture_of_other_formulas": [{"formula": "Ag2RhF6", "space_group": "P4_2/mnm", "share_of_atoms": 0.75, "formation_energy_eV_per_atom": -1.543, "structure_is_from": "OQMD"}, {"formula": "AgF2", "space_group": "Pbca", "share_of_atoms": 0.25, "formation_energy_eV_per_atom": -1.328, "structure_is_from": "the Materials Project"}], "energy_above_that_mixture_meV_per_atom": 42}, "notes_on_the_results": {"notes": ["DFT reaches this structure both by itself and after a learned potential has taken the relaxation's first steps. No distortion of lower symmetry was looked for, except any that an order of spins or orbitals brings, so the crystal may be unstable against one.", "The states at the Fermi level are averaged over about 0.1 eV. Its bands overlap so little that this average may be what gives it most of them, so they and the Sommerfeld coefficient are only rough.", "Through its 6 F, Ag1 shares edges with 4 Ag and 2 Rh. Through its 6 F, Ag2 shares edges with 2 Ag and 2 Rh, and corners with 4 Ag (Ag–F–Ag 145 to 152°). Through its 6 F, Rh shares edges with 6 Ag.", "The magnetic order is undecided, since the lowest states are too close to rank with confidence.", "In its magnetic order, a distortion strains the crystal by up to 0.9% and shifts atoms by up to 0.05 Å, which is averaged out in the structure that is given. Before that averaging, half of Ag2 has 6 F (2 at 2.21, 2 at 2.27 and 2 at 2.65 Å) and half has 6 F (2 at 2.27, 2 at 2.34 and 2 at 2.56 Å).", "Any gap is under 0.05 eV, as the valence and conduction bands touch or nearly do."]}, "run_times": {"relaxation_and_ground_state": ["The learned potential PET-MAD, first guess at the structure, which DFT may not use (12 atoms): 15 s on 4 vCPUs (AMD EPYC).", "r²SCAN single point, 9 runs (12 atoms): from 20 s (144 k-points, light settings) to 44 s (144 k-points, spin-polarised, light settings) on 4 vCPUs (AMD EPYC), summing to 5.1 min.", "r²SCAN single point, 14 runs (spin-polarised): from 17 s (12 atoms, 144 k-points, light settings) to 4.0 min (24 atoms, 288 k-points) on 16 vCPUs, summing to 12 min.", "r²SCAN relaxation, 3 runs (spin-polarised): from 15 s (12 atoms, 72 k-points, 6 steps) to 96 s (24 atoms, 105 k-points, 7 steps) on 16 vCPUs (AMD EPYC), summing to 2.4 min.", "r²SCAN single point with band energies, 2 runs (24 atoms, 288 k-points, spin-polarised): 2.2 min (bands at 57 k-points) and 3.0 min (bands at 185 k-points) on 16 vCPUs (AMD EPYC).", "Together these used 5.6 vCPU-hours."]}}